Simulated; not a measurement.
{"formula": "K3MnCrO8", "space_group": "R3m", "property": "elastic stiffness", "method": {"name": "r²SCAN, from the stresses under strains of about 1% with the atoms relaxed, at 0 K", "program": "dft", "known_error": "In our tests of r²SCAN on semiconductors and insulators without moments, the bulk modulus was typically 6% from the measured one (167 crystals), and the shear modulus 4%, mostly too high (57)."}, "notes": ["The constants are the independent ones, in Voigt's notation, with x along a and y in the plane of a and b.", "The first three moduli are a polycrystal's, as Hill's means of Reuss's and Voigt's bounds, and they give the sound speeds and the Debye temperature. The hydrostatic bulk modulus is a single crystal's, in the limit of zero pressure. The minimum conductivity is Cahill's estimate of what vibrations alone would carry in the same solid fully disordered, at high temperature, and isn't the crystal's.", "An elastically stable crystal can still have unstable vibrations."], "values": {"bulk_modulus_GPa": 30.9, "shear_modulus_GPa": 16.0, "young_modulus_GPa": 40.9, "poisson_ratio": 0.28, "elastically_stable": true, "elastic_constants_GPa": {"C11": 48.6, "C12": 20.6, "C13": 19.1, "C33": 66.0, "C44": 16.1, "C14": -1.2}, "density_g_per_cm3": 2.89, "hydrostatic_bulk_modulus_GPa": 30.7, "bulk_modulus_bounds_GPa": [30.7, 31.2], "shear_modulus_bounds_GPa": [15.7, 16.2], "universal_anisotropy_index": 0.16, "bulk_over_shear_modulus": 1.94, "young_moduli_along_x_y_z_GPa": [37.6, 37.6, 55.5], "linear_compressibilities_along_x_y_z_per_TPa": [12.2, 12.2, 8.08], "longitudinal_sound_speed_km_per_s": 4.25, "transverse_sound_speed_km_per_s": 2.35, "mean_sound_speed_km_per_s": 2.62, "debye_temperature_K": 312, "minimum_lattice_thermal_conductivity_W_per_m_K": 0.8}, "structure": {"cell": {"a": 5.755, "c": 21.16}, "sites": [["K", "3a", 0, 0, 0], ["K", "3a", 0, 0, 0.1935], ["K", "3a", 0, 0, 0.4054], ["Mn", "3a", 0, 0, 0.6066], ["Cr", "3a", 0, 0, 0.7921], ["O", "3a", 0, 0, 0.5316], ["O", "3a", 0, 0, 0.8696], ["O", "9b", 0.1547, 0.8453, 0.7653], ["O", "9b", 0.1821, 0.8179, 0.2984]], "relaxed_in": "r²SCAN", "starting_structure": "a calculated one from the Materials Project"}, "ground_state": {"method": "r²SCAN", "program": "dft", "energy_above_hull_meV_per_atom": 8, "magnetic_order": "none"}, "notes_on_the_results": {"notes": ["The remaining notes are on the crystal's structure and ground state.", "At its size, the gap in r²SCAN is typically 20 to 40% too narrow, by our tests, and can be under half the real one."]}, "run_times": {"this_property": ["r²SCAN relaxation in a fixed cell for the elastic constants, 4 runs (13 atoms, 108 k-points, 5 steps): 13 to 21 s each on 16 vCPUs (AMD EPYC), summing to 68 s.", "r²SCAN relaxation in a fixed cell for the elastic constants (13 atoms, 108 k-points, 2 steps): 17 s on 4 vCPUs (AMD EPYC).", "Together these used 19 vCPU-minutes."]}}